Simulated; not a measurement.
{"formula": "Ni2In3", "space_group": "P-3m1", "property": "vacancy", "of": {"defect": "Ni vacancy", "charge": 0}, "method": {"name": "r²SCAN supercell, relaxed in a fixed cell", "program": "dft", "known_error": "In 25 pure metals the vacancy's energy was 0.3 eV from the measured one on average and up to 1.1 eV off; no alloy or metallic compound was checked, and of magnetic compounds only two oxides, whose O vacancies were 0.3 and 0.9 eV too high."}, "notes": ["It is in a supercell of 50 atoms that repeats every 9.3 Å.", "In the compound the chemical potential of Ni is at most its element's, and wherever it is lower, the vacancy costs less by as much."], "structure": {"cell": {"a": 4.384, "c": 5.286}, "sites": [["Ni", "2d", "1/3", "2/3", 0.1413], ["In", "1a", 0, 0, 0], ["In", "2d", "1/3", "2/3", 0.6466]], "relaxed_in": "r²SCAN", "starting_structure": "a measured one from the Crystallography Open Database"}, "values": {"formation_energy_with_its_atom_put_in_its_element_eV": 0.55, "the_same_with_no_atom_moved_eV": 0.63, "element_as": "ferromagnetic fcc Ni (space group Fm-3m)", "change_of_net_moment_muB": 0.0}, "ground_state": {"method": "r²SCAN", "program": "dft", "energy_above_hull_meV_per_atom": 0, "magnetic_order": "none"}, "notes_on_the_results": {"notes": ["Relaxing moves the nearest atoms: 8 In by between 0.09 Å inwards and 0.01 Å outwards; 3 Ni by 0.03 Å outwards on average.", "A learned potential (PET-OMat) gave DFT its first guess, and found no other low minimum by pushing the atoms around this vacancy."]}, "run_times": {"this_property": ["The learned potential PET-OMat, relaxations of a supercell with a vacancy (49 atoms, 1 defect position): 27 s on 16 vCPUs (AMD EPYC).", "r²SCAN relaxation in a fixed cell, 2 runs (3×3×3 k-mesh): 5.7 min (49 atoms, 6 steps) and 8.6 min (50 atoms, 4 steps) on 16 vCPUs.", "r²SCAN single point, 5 runs: from 41 s (5 atoms, 1,750 k-points) to 13 min (49 atoms, 3×3×3 k-mesh, spin-polarised) on 16 vCPUs, summing to 34 min.", "r²SCAN single point (5 atoms, 270 k-points): 8 s on 4 vCPUs (Intel Xeon).", "Together these used 13 vCPU-hours.", "Its runs, timed or not, include those on the perfect crystal, but not any shared ones behind its element's energy."]}}